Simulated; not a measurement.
{"formula": "Rh2Sn3", "space_group": "P6_3/mmc", "property": "plasma frequency and Fermi velocity", "method": {"name": "r²SCAN", "program": "The DFT code and BoltzTraP2 26.3.1", "known_error": "In our tests on 28 metals, its plasma frequencies missed the measured ones by 13% in the median and were mostly too high, most of all in the magnets Fe and FeSn, at 1.7 and 2.6 times the measured."}, "notes": ["BoltzTraP2 interpolated the bands from 1472 irreducible k-points. The sums over the Fermi surface are at 300 K, without spin–orbit coupling. The plasma frequency is Drude's, unscreened. All electrons are taken to have one mean free path λ, which isn't calculated. Correlations that make electrons heavier are left out."], "values": {"plasma_frequency_eV": 5.35, "rms_fermi_velocity_1e5_m_per_s": 8.31, "resistivity_times_mean_free_path_1e-16_ohm_m2": 14.5, "lowest_plasma_frequency_eV": 3.97, "highest_plasma_frequency_eV": 5.92, "resistivity_times_mean_free_path_along_best_axis_1e-16_ohm_m2": 11.8, "resistivity_times_mean_free_path_along_worst_axis_1e-16_ohm_m2": 26.0}, "structure": {"cell": {"a": 4.186, "c": 13.456}, "sites": [["Rh", "4f", "1/3", "2/3", 0.1457], ["Sn", "2b", 0, 0, 0.25], ["Sn", "4f", "1/3", "2/3", 0.5665]], "relaxed_in": "r²SCAN", "starting_structure": "a calculated one from the Alexandria database"}, "ground_state": {"method": "r²SCAN", "program": "dft", "energy_above_hull_meV_per_atom": 44, "magnetic_order": "none"}, "notes_on_the_results": {"notes": ["The plasma frequency is 5.92 eV in the ab plane and 3.97 along c, with a root mean square of 5.35. On their own k-mesh, these sums have 0.32 states per eV and atom at the Fermi level.", "The resistivity times λ is 11.8 × 10⁻¹⁶ Ω m² in the ab plane and 26.0 along c, with a harmonic mean of 14.5."]}, "run_times": {"this_property": ["r²SCAN single point with band energies (10 atoms, 300 k-points, bands at 48 k-points): 19 s on 4 vCPUs (AMD EPYC).", "r²SCAN single point with band energies, 9 runs (10 atoms, 300 k-points): from 9 s (bands at 90 k-points) to 26 s (bands at 736 k-points) on 16 vCPUs (AMD EPYC), summing to 2.9 min.", "BoltzTraP2, band interpolation and Boltzmann transport, 5 runs (10 atoms, 8 bands): from 7 s (208 irreducible k-points) to 31 s (1,472 irreducible k-points) on 4 vCPUs (AMD EPYC), summing to 64 s.", "Together these used 51 vCPU-minutes."]}}